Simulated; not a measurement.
{"formula": "Au2SiS3", "space_group": "Pnnm", "property": "spin–orbit splittings at the band edges", "method": {"name": "r²SCAN with spin–orbit coupling", "program": "dft", "known_error": "In our tests on 11 semiconductors with no atom heavier than tellurium, r²SCAN's split-off energies were typically 5% under the measured ones (in Carrier and Wei, arXiv:cond-mat/0403409), while its gaps are usually too narrow, and its spin splittings have had only one test against measurement (Sakano et al., arXiv:1205.3005)."}, "notes": ["The bands, and so the gap, were made self-consistent with spin–orbit coupling, with no atom moved.", "The crystal has an inversion, which with time reversal keeps every level twofold, so no band's spins are split.", "Coordinates of k are in the reciprocal axes of the conventional cell.", "The remaining notes are on the crystal's structure and ground state.", "The gap in r²SCAN+rVV10 is typically 20 to 30% too narrow, by our tests.", "With spin–orbit coupling a gap in r²SCAN+rVV10 is usually too narrow, so it needn't be nearer the real one than the gap without."], "values": {"r²SCAN_gap_without_the_coupling_eV": 1.49, "r²SCAN_gap_with_the_coupling_eV": 1.38, "valence_top_at": "Γ", "conduction_bottom_at": "near k = (0, 0.17, 0)", "valence_spin_splitting_meV": 0, "valence_spin_splitting_coefficient_α_eV_Å": 0, "conduction_spin_splitting_meV": 0, "conduction_spin_splitting_coefficient_α_eV_Å": 0}, "structure": {"cell": {"a": 5.978, "b": 7.781, "c": 11.595}, "sites": [["Au", "4e", 0, 0, 0.1269], ["Au", "4f", 0, 0.5, 0.3492], ["Si", "4g", 0.3685, 0.3475, 0], ["S", "4g", 0.2754, 0.6144, 0], ["S", "8h", 0.2491, 0.7286, 0.3442]], "relaxed_in": "r²SCAN+rVV10", "starting_structure": "a guess, made by putting other elements into another crystal's structure, and relaxing or resizing it with learned potentials"}, "ground_state": {"method": "r²SCAN+rVV10", "program": "dft", "energy_above_hull_meV_per_atom": 60, "magnetic_order": "none"}, "notes_on_the_results": {"notes": ["Without the coupling, neither edge is a threefold level that lies clear of the other bands, so no split-off energy is given.", "The remaining notes are on the crystal's structure and ground state.", "The crystal's relaxation began in space group P2_1/c with 24 atoms in the primitive cell, and ended within 0.03 Å of the higher symmetry of space group Pnnm."]}, "run_times": {"this_property": ["r²SCAN single point (24 atoms, 18 k-points): 13 s on 4 vCPUs (AMD EPYC).", "r²SCAN single point (24 atoms, 80 k-points): 18 s on 16 vCPUs (Intel Xeon).", "r²SCAN single point with band energies, 3 runs (24 atoms, 18 k-points): from 15 s (bands at 25 k-points) to 25 s (bands at 51 k-points) on 16 vCPUs (Intel Xeon), summing to 58 s.", "r²SCAN+SOC single point with band energies (24 atoms, 18 k-points, with a search for the band edges over many further k-points): 35 s on 16 vCPUs (Intel Xeon).", "Together these used 30 vCPU-minutes."]}}